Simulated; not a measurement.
{"formula": "Ti2Ru3As2", "space_group": "R3m", "property": "point defect", "of": {"defect": "Si on As's site", "site": ["As", "3a", 0, 0, 0.2523]}, "method": {"name": "r²SCAN supercell at one k-point, searched from several starting structures in PBEsol, corrected for its size, and set against HSE06's band edges", "program": "VASP 6.6.1, with our DFT code for the band edges and the permittivity, and pydefect 0.10.1 for the correction", "known_error": "Twenty-four acceptors' levels were 0.26 eV from measured ones on average, and mostly too deep; formation energies were 0.5 eV off for Schottky and Frenkel pairs, nearly all in halides, and a like calculation of neutral oxygen vacancies was 0.8 eV off."}, "notes": ["Charges from +1 to −1 were calculated, in a supercell of 77 atoms whose images lie 11.1 Å apart. There, at one mean-value k-point, away from Γ, VASP relaxed nine defect structures with PBEsol, and then, with r²SCAN, the best at each charge that the defect held. A relaxation stops, often at its first step in the second functional, once it is predicted to gain under 4 meV more in the first or 8 meV in the second, and that gain is counted. One that runs out of steps may have up to 50 meV left. The size correction (after Kumagai and Oba) uses a static permittivity of 49 to 54 by axis. Of two sites it is on the one that is lowest at a charge of −1, by 0.70 eV in PBEsol. Its other charges were started only there, and on another site its levels may differ.", "This method can miss carriers that trap themselves on low-spin Co in its oxides, so it may miss one on Ru here, and a shallow level may in truth be deep.", "Only the nearest neighbours are listed, so longer bonds may be left out."], "values": {"host_band_gap_eV": 0.89, "stable_charges": [0, -1], "transition_levels": [{"charges": "0/-1", "above_valence_band_eV": 0.0, "below_conduction_band_eV": 0.89, "kind": "shallow acceptor"}], "formation_energy_with_fermi_level_at_valence_band_top_eV": {"0": 0.62, "-1": 0.62}, "formation_energy_with_fermi_level_in_mid_gap_eV": 0.17, "growth_for_these_energies": {"favours_the_defect": "most", "chemical_potentials_from_elements_at_0_K_eV": {"Si": -2.19, "As": -0.8}, "in_equilibrium_with": ["the phases into which the crystal would decompose, in its place", "elemental Ru", "solid TiRu from the Materials Project", "solid Ti₅Ru₆As₆ from our own calculations", "solid Ru₂TiSi from the Materials Project"]}}, "structure": {"cell": {"a": 4.211, "c": 20.565}, "sites": [["Ti", "3a", 0, 0, 0], ["Ti", "3a", 0, 0, 0.4889], ["Ru", "3a", 0, 0, 0.1227], ["Ru", "3a", 0, 0, 0.6173], ["Ru", "3a", 0, 0, 0.8719], ["As", "3a", 0, 0, 0.2523], ["As", "3a", 0, 0, 0.7403]], "relaxed_in": "r²SCAN", "starting_structure": "a calculated one from the Open Quantum Materials Database"}, "ground_state": {"method": "r²SCAN", "program": "our DFT code", "energy_above_hull_meV_per_atom": 29, "magnetic_order": "none"}, "notes_on_the_results": {"notes": ["Aligned by the mean electrostatic potential, HSE06's valence-band top lies 0.17 eV below r²SCAN's, and its conduction-band bottom 0.15 eV above r²SCAN's, whose gap is 0.56 eV with the supercell's settings. Unless it is said below, a deep level stays put while those edges move, so its depth changes by that edge's shift.", "The level (0/−1) is shallow: no deeper state of its hole was found by a search that began in PBEsol, and a hydrogen-like model with a calculated band mass of 0.48 free-electron masses binds it by under 0.01 eV.", "At a charge of −1, it has 7 Ru at 2.51 to 2.62 Å and 3 Ti at 2.94 Å, where As had 7 Ru at 2.52 to 2.67 Å and 3 Ti at 2.95 Å.", "These energies put the crystal 29 meV per atom above its competing phases of other formulas, which is within the functional's error, so it is taken as level with them, which narrows the chemical potentials' range or fixes them.", "With the Fermi level less than 0.27 eV below the conduction-band bottom its energy is below zero, so it would form until it had pushed the Fermi level back.", "The remaining notes are on the crystal's structure and ground state.", "At its size, the gap in r²SCAN is typically 20 to 40% too narrow, by our tests, and can be under half the real one."]}, "run_times": {"this_property": ["Our DFT code, r²SCAN single point (7 atoms, 108 k-points): 7 s on 4 vCPUs (Intel Xeon).", "Our DFT code, HSE06 single point with band energies (7 atoms, 196 k-points, bands at 2 k-points): 60 s on 16 vCPUs (Intel Xeon).", "Our DFT code, r²SCAN single point with band energies (7 atoms, 196 k-points, bands at 4 k-points): 10 s on 4 vCPUs (Intel Xeon).", "Our DFT code, r²SCAN DFPT Γ-point phonons, permittivity and Born charges with their ground state (7 atoms, 392 k-points, further k-points of its own for the field's response): 32 s on 16 vCPUs (AMD EPYC).", "pydefect, finite-size charge corrections, 8 runs: 2 to 3 s each on 4 vCPUs (AMD EPYC), summing to 18 s.", "Its runs, timed or not, include those on the perfect crystal, and any on an element, but not those behind its hull of competing phases."]}}